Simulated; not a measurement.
{"formula": "C24H26Cl2CoN4O16", "space_group": "P-1", "property": "orbital make-up of the electronic states", "method": {"name": "r²SCAN+rVV10, with Löwdin's projections of the states", "program": "our DFT code", "known_error": "In our tests on 61 crystals, our DFT code and VASP agreed within 0.05 eV on a centre and 1 point on a share nine times in ten, but another choice of orbitals often changes a share by 10 to 60% of itself, and typically moves a centre by 0.1 eV, or by 0.3 for an early metal's d and 0.7 for a metal's p."}, "notes": ["Our DFT code projects the states on free atoms' orbitals, made orthogonal by Löwdin's method, and our own script averages over energy, so counts and shares are approximate.", "A shell's centre is the mean energy of the middle 80% of its filled states, over all its element's atoms, and its marks are the means around their 10% and 90% points. Its count includes its share of the bonds, so a formally empty shell has one too.", "Energies are from the valence-band top, and states are counted down to −12 eV. A shell may have gaps between its marks, so its centre is a mean and needn't be a level. Weight in a distant band can pull a mark far out, and the centre too.", "The shares of the highest filled and the lowest empty state are means over any states that are degenerate with them. Those within 0.3 eV can differ, since a flatter band nearby can outweigh that state.", "The rest of the states lies in shells that aren't named, such as most elements' outer s, or in no orbital, as between the atoms. Most metals' empty p shells aren't projected on, so their neighbours' counts and shares take in part of that weight.", "The remaining notes are on the crystal's structure and ground state.", "Without a U, the gap in r²SCAN+rVV10 of a compound with moments on an open d shell can be several times too narrow.", "r²SCAN+rVV10 can choose the wrong magnetic order, or give one to a crystal that really has none."], "caution": "Some of these results are doubtful; see the notes after them.", "values": {"filled_shells": {"N 2p": {"electrons_per_atom": 2.3, "centre_eV": -7.75, "lower_mark_eV": -10.2, "upper_mark_eV": -3.4}, "H 1s": {"electrons_per_atom": 0.6, "centre_eV": -6.74, "lower_mark_eV": -9.8, "upper_mark_eV": -4.3}, "Co 3d": {"electrons_per_atom": 7.2, "centre_eV": -2.0, "lower_mark_eV": -5.1, "upper_mark_eV": -0.2}, "C 2p": {"electrons_per_atom": 2.6, "centre_eV": -5.73, "lower_mark_eV": -9.6, "upper_mark_eV": -2.0}, "O 2p": {"electrons_per_atom": 4.6, "centre_eV": -4.87, "lower_mark_eV": -9.3, "upper_mark_eV": -2.2}, "Cl 3p": {"electrons_per_atom": 1.4, "centre_eV": -9.27, "lower_mark_eV": -9.8, "upper_mark_eV": -7.3}}, "shares_within_0.3_eV_of_the_valence_band_top_percent": {"Co 3d": 83, "O 2p": 12, "C 2p": 3, "N 2p": 1, "the rest": 1}, "shares_within_0.3_eV_of_the_conduction_band_bottom_percent": {"Co 3d": 43, "C 2p": 24, "N 2p": 20, "O 2p": 10, "H 1s": 1, "the rest": 2}, "shares_of_the_highest_filled_state_percent": {"Co 3d": 81, "O 2p": 15, "C 2p": 2, "N 2p": 1, "the rest": 1}, "shares_of_the_lowest_empty_state_percent": {"Co 3d": 52, "C 2p": 23, "N 2p": 15, "O 2p": 7, "H 1s": 1, "the rest": 2}, "other_spins_edge_below_the_valence_band_top_eV": 0.46, "other_spins_edge_above_the_conduction_band_bottom_eV": 0.26, "top_and_bottom_have_opposite_spins": false}, "structure": {"cell": {"a": 8.527, "b": 8.547, "c": 10.936, "alpha": 84.38, "beta": 84.36, "gamma": 61.09}, "sites": [["N", "2i", 0.064, 0.3232, 0.9827], ["N", "2i", 0.0914, 0.9729, 0.2645], ["H", "2i", 0.0836, 0.5629, 0.6535], ["H", "2i", 0.1439, 0.6659, 0.897], ["H", "2i", 0.1744, 0.295, 0.4768], ["H", "2i", 0.1848, 0.0194, 0.7392], ["H", "2i", 0.2139, 0.0985, 0.1596], ["H", "2i", 0.2722, 0.2593, 0.7678], ["H", "2i", 0.3444, 0.6219, 0.6062], ["H", "2i", 0.3151, 0.6905, 0.0704], ["H", "2i", 0.3696, 0.3915, 0.8056], ["H", "2i", 0.3647, 0.7981, 0.9635], ["H", "2i", 0.4077, 0.1907, 0.8935], ["H", "2i", 0.4827, 0.7782, 0.478], ["H", "2i", 0.4659, 0.9905, 0.2995], ["Co", "1a", 0, 0, 0], ["C", "2i", 0.0876, 0.6473, 0.5739], ["C", "2i", 0.0852, 0.8664, 0.3667], ["C", "2i", 0.0828, 0.5885, 0.9417], ["C", "2i", 0.0642, 0.1638, 0.603], ["C", "2i", 0.0594, 0.2736, 0.5002], ["C", "2i", 0.1505, 0.4103, 0.9238], ["C", "2i", 0.2316, 0.6783, 0.5481], ["C", "2i", 0.2327, 0.7899, 0.4444], ["C", "2i", 0.2231, 0.0151, 0.2422], ["C", "2i", 0.3095, 0.3086, 0.8424], ["C", "2i", 0.3725, 0.8337, 0.4178], ["C", "2i", 0.3644, 0.9491, 0.3196], ["O", "2i", 0.0411, 0.9625, 0.8137], ["O", "2i", 0.1276, 0.154, 0.9645], ["O", "2i", 0.1717, 0.4728, 0.2165], ["O", "2i", 0.2116, 0.0856, 0.668], ["O", "2i", 0.265, 0.7986, 0.0158], ["O", "2i", 0.4263, 0.3045, 0.3342], ["O", "2i", 0.4328, 0.2335, 0.1291], ["O", "2i", 0.4354, 0.5001, 0.1687], ["Cl", "2i", 0.3649, 0.3781, 0.2137]], "relaxed_in": "r²SCAN+rVV10", "starting_structure": "a measured one from the Crystallography Open Database"}, "ground_state": {"method": "r²SCAN+rVV10", "program": "our DFT code", "energy_above_hull_meV_per_atom": 508, "magnetic_order": "ferromagnetic", "kind_of_order_is_decided_in_this_method": false}, "notes_on_the_results": {"notes": ["What a shell has below the lowest energy that is counted, as in the 2s bands of N, O and F, is left out, so its count can be short. That limit may run through a band here, so the marks and centres of N 2p may depend on it.", "The remaining notes are on the crystal's structure and ground state.", "The crystal's relaxation moved far from the starting structure.", "Its volume ends 6% smaller than in the measured structure from which it began. The calculation leaves out thermal and zero-point expansion.", "The magnetic order is undecided, since the lowest states are too close to rank with confidence. The spins lie 8.5 Å or more apart and hardly couple, so they would be paramagnetic at all but the lowest temperatures."]}, "run_times": {"this_property": ["Our DFT code, r²SCAN+rVV10 single point with density of states (73 atoms, 48 k-points, 320-point k-mesh for the density of states, spin-polarised): 10 min on 16 vCPUs (AMD EPYC)."]}}